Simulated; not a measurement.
{"formula": "Ti4SnS8", "space_group": "R-3m", "property": "Mössbauer parameters", "of": {"nucleus": "119Sn"}, "method": {"name": "r²SCAN", "program": "dft", "known_error": "In our tests its isomer shifts missed 27 measured ones by 0.12 mm/s on average, and its splittings were typically a quarter off, and too large for tin(II)."}, "notes": ["The parameters are for atoms at rest. Velocities are for the γ ray of 23.87 keV. The splitting has the sign of eQVzz, for the excited level's tabulated quadrupole moment Q of −132 mb (Stone, IAEA, INDC(NDS)-0833, 2021).", "The hyperfine field rests on the calculated magnetic order, leaves out its orbital and dipolar parts, and isn't given as a value. At Sb in Pd₂MnSb it was 15% too large (Phys. Rev. C 13, OSTI 7362589).", "The isomer shift is against CaSnO₃ or SnO₂, from the density at the nucleus by a straight line that is fitted to the measured shifts of 27 sites. How well it ranks similar crystals hasn't been tested.", "Spin–orbit coupling is left out, which can move the gradients at and beside Sn. In our tests it moved some heavy elements' by next to nothing, and Bi's in Bi₂Se₃ by over half.", "The gradients are those of the magnetic state, whose order, uneven filling of the orbitals or slight distortion can give a site a gradient or an asymmetry that the structure's symmetry forbids.", "The remaining notes are on the crystal's structure and ground state.", "Without a U, r²SCAN can turn an insulating sulfide or selenide with moments into a metal, as r²SCAN did GaV₄S₈ in our tests, though most such metals had no gap in HSE06 either."], "caution": "The crystal's structure or ground state is in some doubt; see the notes after the results.", "values": {"sites": {"Sn": {"isomer_shift_mm_per_s": 3.72, "quadrupole_splitting_mm_per_s": 0.35, "Vzz_1e21_V_per_m2": -4.24, "asymmetry": 0, "Vzz_axis": "along c", "contact_hyperfine_field_T": null}}}, "structure": {"cell": {"a": 6.872, "c": 20.342}, "sites": [["Ti", "3a", 0, 0, 0], ["Ti", "9e", 0.5, 0, 0], ["Sn", "3b", 0, 0, 0.5], ["S", "6c", 0, 0, 0.2645], ["S", "18h", 0.1664, 0.8336, 0.0709]], "relaxed_in": "r²SCAN", "starting_structure": "a calculated one from the Alexandria database"}, "ground_state": {"method": "r²SCAN", "program": "dft", "energy_above_hull_meV_per_atom": 15, "magnetic_order": "ferromagnetic", "kind_of_order_is_decided_in_this_method": false}, "notes_on_the_results": {"notes": ["At Sn the calculation gives a contact hyperfine field of −2.6 T, counted as positive along the crystal's net spin moment.", "By Löwdin's projections, Sn's valence shell holds 1.81 s and 1.49 p electrons, of which the p orbital along the axis of Vzz holds 0.54 electrons, and the two across it 0.48 each on average. These counts move charge from anions to cations, so they compare only between sites with like neighbours, and to about 0.03 electron. In our tests an imbalance of under 0.2 electron followed the gradient poorly. In a few test crystals an s electron was worth about +3.6 mm/s of shift, and a p electron −0.4.", "The remaining notes are on the crystal's structure and ground state.", "The magnetic order is undecided, since the lowest states are too close to rank with confidence. DFT often gives a metal weak moments that the real one lacks, so this one's may not be real."]}, "run_times": {"this_property": ["r²SCAN single point with electric field gradients, 2 runs (13 atoms, spin-polarised): 31 s (7×7×7 k-mesh) and 56 s (800 k-points) on 16 vCPUs (AMD EPYC).", "r²SCAN single point (13 atoms, 8×8×8 k-mesh, spin-polarised): 42 s on 16 vCPUs (AMD EPYC).", "Together these used 34 vCPU-minutes."]}}